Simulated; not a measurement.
{"formula": "SrMnHf2N4", "space_group": "Cmcm", "property": "Bader charges", "method": {"name": "r²SCAN, with Bader's analysis of the density", "program": "our DFT code", "known_error": "In our tests on over 100 crystals, our DFT code's and VASP's mean charges of an element differed by 0.01 e in the median, and by about 0.3 e at most, in perchlorates, where our DFT code's match a calculation with all the electrons."}, "notes": ["Sites are numbered by element in the order of the structure's list, and are given only where an element's atoms differ by 0.05 e or more.", "A Bader charge is not an oxidation state: in a salt it's usually smaller, and in an alloy it also counts how the atoms share the space.", "Our own script averages the atoms' charges, and gives any maximum of the density on a bond between two like atoms of a non-metal or metalloid to those atoms.", "Electrons between the atoms, as in an electride, count as an atom's unless the density has a maximum there.", "The values leave out spin–orbit coupling.", "The remaining notes are on the crystal's structure and ground state.", "r²SCAN can give a metal moments that are too large, or that the real one lacks, and can choose the wrong order."], "caution": "The crystal's structure or ground state is in some doubt; see the notes after the results.", "structure": {"cell": {"a": 3.28, "b": 11.161, "c": 11.417}, "sites": [["Sr", "4c", 0, 0.1007, 0.25], ["Mn", "4c", 0, 0.832, 0.25], ["Hf", "8f", 0, 0.3663, 0.0481], ["N", "4a", 0, 0, 0], ["N", "4c", 0, 0.4262, 0.25], ["N", "8f", 0, 0.259, 0.603]], "relaxed_in": "r²SCAN", "starting_structure": "a calculated one from the Alexandria database"}, "values": {"mean_charges_e": {"Sr": 1.46, "Mn": 1.14, "Hf": 2.33, "N": -1.81}, "charges_of_unlike_sites_e": {"N1": -1.88, "N2": -1.76, "N3": -1.81}, "mean_basin_volumes_Å3": {"Sr": 16.1, "Mn": 9.5, "Hf": 11.0, "N": 14.2}}, "ground_state": {"method": "r²SCAN", "program": "our DFT code", "energy_above_hull_meV_per_atom": 24, "magnetic_order": "antiferromagnetic"}, "notes_on_the_results": {"notes": ["The remaining notes are on the crystal's structure and ground state.", "The ground state's bands, in r²SCAN, touch or overlap only slightly, and that functional can close a real gap."]}, "run_times": {"this_property": ["Our DFT code, r²SCAN single point with Bader charges (32 atoms, 252 k-points, spin-polarised): 12 min on 16 vCPUs (Intel Xeon)."]}}